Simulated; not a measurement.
{"formula": "Cd4ZnTe5", "space_group": "R3m", "property": "point defect", "of": {"defect": "F on Te's site", "site": ["Te", "3a", 0, 0, 0.1465]}, "method": {"name": "HSE06 supercell at one k-point, with the atoms held where r²SCAN+rVV10 left them after a search in PBEsol, and corrected for its size", "program": "VASP 6.6.1, with our DFT code for the band gap and the permittivities, and pydefect 0.10.1 for the correction", "known_error": "Twenty donors' levels were 0.13 eV from measured ones on average, but the eight deeper than 0.1 eV were 0.3 off and the worst 1.2."}, "notes": ["Only the nearest neighbours are listed, so longer bonds may be left out.", "The remaining notes are on the crystal's structure and ground state.", "Without spin–orbit coupling, a narrow gap in r²SCAN+rVV10 of a compound of Sb, Te, Hg or Tl can be too wide as well as too narrow.", "With spin–orbit coupling a gap in r²SCAN+rVV10 is usually too narrow, so it needn't be nearer the real one than the gap without."], "structure": {"cell": {"a": 4.543, "c": 55.94}, "sites": [["Cd", "3a", 0, 0, 0], ["Cd", "3a", 0, 0, 0.1969], ["Cd", "3a", 0, 0, 0.4015], ["Cd", "3a", 0, 0, 0.5985], ["Zn", "3a", 0, 0, 0.7997], ["Te", "3a", 0, 0, 0.1465], ["Te", "3a", 0, 0, 0.3512], ["Te", "3a", 0, 0, 0.5482], ["Te", "3a", 0, 0, 0.7526], ["Te", "3a", 0, 0, 0.9497]], "relaxed_in": "r²SCAN+rVV10", "starting_structure": "a calculated one from the Alexandria database"}, "values": {"host_band_gap_eV": 1.57, "stable_charges": [1, -1], "transition_levels": [{"charges": "+1/-1", "above_valence_band_eV": 1.45, "below_conduction_band_eV": 0.12}]}, "ground_state": {"method": "r²SCAN+rVV10", "program": "our DFT code", "energy_above_hull_meV_per_atom": 14, "magnetic_order": "none"}, "notes_on_the_results": {"notes": ["Charges from +1 to −1 were calculated, in a supercell of 70 atoms whose images lie 12.0 Å apart. There, at one mean-value k-point, away from Γ, VASP relaxed 13 defect structures with PBEsol, and then, with r²SCAN+rVV10, the best at each charge that the defect held. A relaxation stops, often at its first step in the second functional, once it is predicted to gain under 4 meV more in the first or 8 meV in the second, and that gain is counted. One that runs out of steps may have up to 50 meV left. The size correction (after Kumagai and Oba) uses a static permittivity of 10.5 to 10.7 by axis. Of three sites it is on the one that is lowest at a charge of +1, by 0.20 and 0.50 eV in PBEsol. Its other charges were started only there, and on another site its levels may differ. Of the five sites that Te has, only three were calculated.", "VASP then ran HSE06 on three of the defect's structures and on the perfect cell, with the atoms held. Those are the states that were stable in r²SCAN or might become so, and the hybrid hasn't tested any other charge. The valence-band top is the perfect cell's highest level, moved by r²SCAN's step from its k-point to the true top, and the gap of 1.6 eV is HSE06's by our DFT code. These values leave out spin–orbit coupling, which narrows the ground state's gap by 0.26 eV.", "As the Fermi level rises through the gap, the defect's charge goes from +1 to −1. (+1/−1) lies 1.45 eV above the valence-band top and 0.12 eV below the conduction-band bottom. It takes more than one electron at once (negative U), and there the charge 0 lies 0.11 eV higher by a hydrogen-like estimate.", "Counting from the valence-band top, the study from r²SCAN+rVV10's energies, in the same gap, has (+1/−1) at 1.22 eV.", "At a charge of +1, it has 1 Zn at 1.94 Å and 1 Cd at 2.26 Å, where Te had 3 Zn at 2.73 Å and 1 Cd at 2.82 Å (of which 2 Zn are now 4.27 to 4.42 Å away), and lies 1.2 Å off the site, and 2 Zn atoms have moved 0.8 Å away from the defect's site. At a charge of −1, it has 1 Zn at 1.92 Å and 1 Cd at 2.28 Å, where Te had 3 Zn at 2.73 Å and 1 Cd at 2.82 Å (of which 2 Zn are now 3.87 to 3.95 Å away), and lies 1.4 Å off the site, and one Cd atom has moved 1.7 Å towards the defect's site."]}, "run_times": {"this_property": ["Our DFT code, r²SCAN single point, 2 runs (10 atoms): 5 s (25 k-points) and 25 s (128 k-points) on 4 vCPUs.", "Our DFT code, r²SCAN single point with band energies (10 atoms, 25 k-points, bands at 35 k-points): 5 s on 16 vCPUs (AMD EPYC).", "Our DFT code, r²SCAN single point with band energies, 2 runs (10 atoms): 9 s (64 k-points, bands at 4 k-points) and 12 s (25 k-points, bands at 7 k-points) on 4 vCPUs (Intel Xeon 6975P-C).", "Our DFT code, HSE06 single point with band energies (10 atoms, 49 k-points, bands at 1 k-point): 85 s on 16 vCPUs (AMD EPYC).", "Our DFT code, r²SCAN DFPT Γ-point phonons, permittivity and Born charges with their ground state (10 atoms, 100 k-points, 200-point k-mesh for the density and further k-points of its own for the field's response): 9 s on one H100 GPU.", "pydefect, finite-size charge corrections, 17 runs: 2 to 5 s each on 4 vCPUs, summing to 41 s.", "Its runs, timed or not, include those on the perfect crystal, and the semilocal search for the defect's structures."]}}